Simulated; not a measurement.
{"formula": "Sc(NO3)2(OH)·3H2O", "space_group": "P-1", "property": "electric field gradients and quadrupole couplings", "method": {"name": "r²SCAN+rVV10", "program": "dft", "known_error": "In our tests on 74 crystals, 83 quadrupole couplings of various elements lay typically 10% from the measured ones, and within 25% four times in five, though small ones can be far off."}, "notes": ["The gradients are for atoms at rest. Vzz is the tensor's principal value of largest size. A coupling is the size of eQVzz/h, for the isotope's tabulated quadrupole moment Q (Stone, IAEA, INDC(NDS)-0833, 2021). A site's number counts its element's sites in the structure's order.", "Our tests had no ²H, and no ¹⁴N in a molecule. Where water or a CH₃, NH₃ or NH₄ group turns, a measured coupling is an average, and can be far smaller.", "The remaining notes are on the crystal's structure and ground state.", "In a crystal of molecules, the gap in r²SCAN+rVV10 was typically 35 to 45% narrower than by G₀W₀ in our tests."], "caution": "Some of these results are doubtful; see the notes after them.", "values": {"sites": {"Sc": {"Vzz_1e21_V_per_m2": -0.99, "asymmetry": 0.42, "Vzz_axis": "at 60° to its shortest bond (to O)", "isotope": "45Sc", "quadrupole_coupling_size_MHz": 5.27, "highest_NQR_line_MHz": 1.11}, "N1": {"Vzz_1e21_V_per_m2": -0.42, "asymmetry": 0.2, "isotope": "14N", "quadrupole_coupling_size_MHz": 0.209, "highest_NQR_line_MHz": 0.167}, "N2": {"Vzz_1e21_V_per_m2": 0.62, "asymmetry": 0.21, "isotope": "14N", "quadrupole_coupling_size_MHz": 0.306, "highest_NQR_line_MHz": 0.246}, "H1": {"Vzz_1e21_V_per_m2": 3.23, "asymmetry": 0.13, "isotope": "2H", "quadrupole_coupling_size_MHz": 0.223, "highest_NQR_line_MHz": 0.175}, "H2": {"Vzz_1e21_V_per_m2": 3.95, "asymmetry": 0.04, "isotope": "2H", "quadrupole_coupling_size_MHz": 0.273, "highest_NQR_line_MHz": 0.208}, "H3": {"Vzz_1e21_V_per_m2": 3.54, "asymmetry": 0.12, "isotope": "2H", "quadrupole_coupling_size_MHz": 0.245, "highest_NQR_line_MHz": 0.191}, "H4": {"Vzz_1e21_V_per_m2": 3.47, "asymmetry": 0.15, "isotope": "2H", "quadrupole_coupling_size_MHz": 0.24, "highest_NQR_line_MHz": 0.189}, "H5": {"Vzz_1e21_V_per_m2": 3.66, "asymmetry": 0.13, "isotope": "2H", "quadrupole_coupling_size_MHz": 0.253, "highest_NQR_line_MHz": 0.198}, "H6": {"Vzz_1e21_V_per_m2": 3.43, "asymmetry": 0.13, "isotope": "2H", "quadrupole_coupling_size_MHz": 0.237, "highest_NQR_line_MHz": 0.185}, "H7": {"Vzz_1e21_V_per_m2": 3.37, "asymmetry": 0.14, "isotope": "2H", "quadrupole_coupling_size_MHz": 0.233, "highest_NQR_line_MHz": 0.183}, "O1": {"Vzz_1e21_V_per_m2": 21.3, "asymmetry": 0.7, "isotope": "17O", "quadrupole_coupling_size_MHz": 13.2, "highest_NQR_line_MHz": 3.65}, "O2": {"Vzz_1e21_V_per_m2": 10.5, "asymmetry": 0.17, "isotope": "17O", "quadrupole_coupling_size_MHz": 6.48, "highest_NQR_line_MHz": 1.93}, "O3": {"Vzz_1e21_V_per_m2": -13.6, "asymmetry": 0.7, "isotope": "17O", "quadrupole_coupling_size_MHz": 8.43, "highest_NQR_line_MHz": 2.34}, "O4": {"Vzz_1e21_V_per_m2": 21.2, "asymmetry": 0.79, "isotope": "17O", "quadrupole_coupling_size_MHz": 13.1, "highest_NQR_line_MHz": 3.59}, "O5": {"Vzz_1e21_V_per_m2": -14.0, "asymmetry": 0.7, "isotope": "17O", "quadrupole_coupling_size_MHz": 8.68, "highest_NQR_line_MHz": 2.41}, "O6": {"Vzz_1e21_V_per_m2": 21.8, "asymmetry": 0.76, "isotope": "17O", "quadrupole_coupling_size_MHz": 13.5, "highest_NQR_line_MHz": 3.7}, "O7": {"Vzz_1e21_V_per_m2": 21.3, "asymmetry": 0.61, "isotope": "17O", "quadrupole_coupling_size_MHz": 13.2, "highest_NQR_line_MHz": 3.72}, "O8": {"Vzz_1e21_V_per_m2": -21.0, "asymmetry": 0.83, "isotope": "17O", "quadrupole_coupling_size_MHz": 13.0, "highest_NQR_line_MHz": 3.54}, "O9": {"Vzz_1e21_V_per_m2": -13.8, "asymmetry": 0.67, "isotope": "17O", "quadrupole_coupling_size_MHz": 8.54, "highest_NQR_line_MHz": 2.38}, "O10": {"Vzz_1e21_V_per_m2": 21.7, "asymmetry": 0.44, "isotope": "17O", "quadrupole_coupling_size_MHz": 13.4, "highest_NQR_line_MHz": 3.89}}}, "structure": {"cell": {"a": 7.529, "b": 7.319, "c": 8.027, "alpha": 73.95, "beta": 90.89, "gamma": 64.27}, "sites": [["Sc", "2i", 0.1954, 0.3569, 0.1585], ["N", "2i", 0.1607, 0.0686, 0.754], ["N", "2i", 0.4905, 0.3986, 0.3194], ["H", "2i", 0.0066, 0.3118, 0.4555], ["H", "2i", 0.0536, 0.7716, 0.9663], ["H", "2i", 0.1007, 0.4428, 0.6582], ["H", "2i", 0.1671, 0.9703, 0.3135], ["H", "2i", 0.3626, 0.9438, 0.411], ["H", "2i", 0.3724, 0.2047, 0.8952], ["H", "2i", 0.45, 0.8026, 0.9891], ["O", "2i", 0.0138, 0.1235, 0.6424], ["O", "2i", 0.0048, 0.6661, 1.0013], ["O", "2i", 0.0136, 0.4196, 0.3543], ["O", "2i", 0.2028, 0.9185, 0.8924], ["O", "2i", 0.265, 0.0258, 0.3038], ["O", "2i", 0.2647, 0.1659, 0.7242], ["O", "2i", 0.3504, 0.5496, 0.2019], ["O", "2i", 0.3734, 0.5848, 0.6158], ["O", "2i", 0.4047, 0.2528, 0.9886], ["O", "2i", 0.4776, 0.2223, 0.3648]], "relaxed_in": "r²SCAN+rVV10", "starting_structure": "a measured one from the Crystallography Open Database"}, "ground_state": {"method": "r²SCAN+rVV10", "program": "dft", "energy_above_hull_meV_per_atom": 0, "magnetic_order": "none"}, "notes_on_the_results": {"notes": ["Where the asymmetry is near 1, Vzz's sign and axis say little.", "The remaining notes are on the crystal's structure and ground state.", "Its volume ends 6% smaller than in the measured structure from which it began. The calculation leaves out thermal and zero-point expansion."]}, "run_times": {"this_property": ["r²SCAN+rVV10 single point with electric field gradients (40 atoms, 120 k-points): 12 s on 16 vCPUs (AMD EPYC)."]}}